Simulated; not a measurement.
{"formula": "Ag2InSnCl8", "space_group": "P2/m", "property": "relaxed structure and formation energy", "method": {"name": "r²SCAN+rVV10", "program": "dft"}, "notes": ["A learned potential took the relaxation's first steps, and DFT finished it. No distortion of lower symmetry was looked for, except any that an order of spins or orbitals brings, so the crystal may be unstable against one.", "The values with spin–orbit coupling rest on a further run, with no atom moved. All the others leave it out.", "The hull is built from a list of measured and predicted phases of these elements, in the same method. Most of those were relaxed by a learned potential and then loosely by DFT, which in a few left the potential's cell as it was.", "In our tests the cohesive energies of 22 transition metals missed by 0.4 eV per atom on average, and a compound carries its elements' errors in proportion.", "The states at the Fermi level are averaged over about 0.1 eV.", "A label such as Cl1 counts that element's sites, in the structure's order.", "The formation energy is relative to fcc Ag, fcc In, grey Sn and Cl₂ molecules.", "Our list of phases has no other structure of this formula, so none was compared."], "caution": "Some of these results are doubtful; see the notes after them.", "values": {"formation_energy_eV_per_atom": -1.053, "energy_above_hull_meV_per_atom": 68, "cohesive_energy_eV_per_atom": 2.97, "band_gap_eV": 0.0, "states_at_fermi_level_per_eV_per_atom": 0.27, "unenhanced_sommerfeld_coefficient_mJ_per_K2_per_mol_of_atoms": 0.64, "density_g_per_cm3": 4.05, "volume_Å3_per_atom": 25.07, "magnetic_order": "none", "formation_energy_with_spin_orbit_eV_per_atom": -1.049, "band_gap_with_spin_orbit_eV": 0.0, "states_at_fermi_level_with_spin_orbit_per_eV_per_atom": 0.27, "dimensions_of_bonding": 3, "is_polar": false, "nearest_neighbours_Å": {"In–Cl": 2.48, "Sn–Cl": 2.56, "Ag–Cl": 2.63}, "neighbours": {"Ag": "6 Cl (2 at 2.63, 2 at 2.66 and 2 at 2.81 Å) [AgCl₆ octahedron, angles 83 to 95°]", "In": "6 Cl (2 at 2.48 and 4 at 2.58 Å) [InCl₆ octahedron, angles 87 to 93°]", "Sn": "6 Cl (2 at 2.56 and 4 at 2.69 Å) [SnCl₆ octahedron, angles 82 to 98°]", "Cl1": "1 In at 2.48 Å and 2 Ag at 2.66 Å", "Cl2": "1 Sn at 2.56 Å and 2 Ag at 2.63 Å", "Cl3": "1 In at 2.58 Å, 1 Sn at 2.69 Å and 1 Ag at 2.81 Å"}, "shortest_distances_of_other_pairs_Å": {"Ag–Ag": 3.85, "In–Sn": 3.9}, "lowest_mixture_of_other_formulas": [{"formula": "Ag2SnCl6", "space_group": "Pnnm", "share_of_atoms": 0.375, "formation_energy_eV_per_atom": -0.984, "structure_is_from": "OQMD"}, {"formula": "InCl3", "space_group": "C2/m", "share_of_atoms": 0.333, "formation_energy_eV_per_atom": -1.461, "structure_is_by_analogy": true}, {"formula": "AgCl", "space_group": "Fm-3m", "share_of_atoms": 0.167, "formation_energy_eV_per_atom": -0.673, "structure_is_from": "the Materials Project"}, {"formula": "SnCl2", "space_group": "Pnma", "share_of_atoms": 0.125, "formation_energy_eV_per_atom": -1.218, "structure_is_from": "the Materials Project"}], "energy_above_that_mixture_meV_per_atom": 68}, "structure": {"cell": {"a": 6.077, "b": 7.801, "c": 6.357, "beta": 93.46}, "sites": [["Ag", "2i", 0, 0.2466, 0], ["In", "1g", 0.5, 0, 0.5], ["Sn", "1h", 0.5, 0.5, 0.5], ["Cl", "2m", 0.2537, 0, 0.1737], ["Cl", "2n", 0.2343, 0.5, 0.1713], ["Cl", "4o", 0.2689, 0.2403, 0.6563]], "relaxed_in": "r²SCAN+rVV10", "before_relaxation": {"source": "a calculated one from the Alexandria database", "space_group": "P2/m", "cell": {"a": 6.376, "b": 7.932, "c": 6.536, "beta": 95.72}, "sites": [["Ag", "2i", 0, 0.2492, 0], ["In", "1g", 0.5, 0, 0.5], ["Sn", "1h", 0.5, 0.5, 0.5], ["Cl", "2m", 0.2265, 0, 0.1897], ["Cl", "2n", 0.213, 0.5, 0.1866], ["Cl", "4o", 0.2976, 0.2394, 0.6676]]}}, "notes_on_the_results": {"notes": ["Through its 6 Cl, Ag shares edges with 2 Ag, and corners with 4 In and 4 Sn. Through its 6 Cl, In shares edges with 2 Sn, and corners with 8 Ag. Through its 6 Cl, Sn shares edges with 2 In, and corners with 8 Ag.", "No lower state came from starting with parallel or opposed spins.", "Its Fermi level lies about 0.3 eV below a gap of about 1.3 eV, with 1 hole between them for every 12 atoms.", "In our runs, under 1% of the halogen-rich crystals that began from a measured structure were metals without moments. So the real crystal may distort, split its valences or take moments, and have a gap, though HSE06 seldom opened one in such a metal's own structure."], "on_the_method": {"known_error": "On compounds with a large volume per atom in our tests, it missed measured formation enthalpies by 0.06 eV per atom and volumes by 1.7% on average. Its competing phases and elements may have used any of our builds. Put on one zero, their energies agreed within 0.13 meV per atom in nine of ten, but about one magnetic run in fifty ended in another state."}}, "run_times": {"relaxation_and_ground_state": ["The learned potential PET-MAD, first guess at the structure, which DFT may not use (12 atoms): 12 s on 4 vCPUs (Intel Xeon).", "r²SCAN+rVV10 single point, 4 runs (12 atoms): from 17 s (72 k-points, light settings) to 62 s (36 k-points, spin-polarised) on 4 vCPUs (Intel Xeon), summing to 2.0 min.", "r²SCAN+rVV10 single point, 8 runs: from 7 s (12 atoms, 72 k-points, spin-polarised, light settings) to 24 s (24 atoms, 36 k-points, spin-polarised, light settings) on 16 vCPUs (Intel Xeon), summing to 1.8 min.", "r²SCAN+rVV10 relaxation (12 atoms, 126 k-points, 6 steps): 17 s on 16 vCPUs (Intel Xeon).", "r²SCAN+rVV10 single point with band energies (12 atoms, 144 k-points, bands at 255 k-points): 8 s on 16 vCPUs (AMD EPYC).", "r²SCAN+rVV10 single point with density of states (12 atoms, 72 k-points, 576-point k-mesh for the density of states): 6 s on 16 vCPUs (AMD EPYC).", "r²SCAN+rVV10+SOC single point with density of states (12 atoms, 72 k-points, 576-point k-mesh for the density of states): 42 s on 16 vCPUs (Intel Xeon).", "Together these used 56 vCPU-minutes."]}}